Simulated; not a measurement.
{"formula": "PbCuSF", "space_group": "P4/nmm", "property": "effective masses", "method": {"name": "r²SCAN without spin–orbit coupling or phonons, as the bare bands' conductivity masses, averaged over each edge's carriers at 300 K", "program": "The DFT code and BoltzTraP2 26.3.1", "known_error": "Without spin–orbit coupling, masses in compounds of Tl, Pb, Bi, Po or At can be far off, and in our tests on two lead chalcogenides were about four times the measured ones or more."}, "notes": ["A carrier's mass is the harmonic mean over directions.", "The distance to the next band is the least at one k-point, among the states within 0.1 eV of the edge.", "Spin–orbit coupling on its heavy atoms can change the masses markedly.", "Coordinates of k are in the reciprocal axes of the conventional cell.", "The remaining notes are on the crystal's structure and ground state.", "r²SCAN puts Cu's and Ag's filled d levels too high, so such a compound's gap is typically 0.6 to 1.1 eV too narrow, and can close.", "With spin–orbit coupling a gap in r²SCAN is usually too narrow, so it needn't be nearer the real one than the gap without."], "structure": {"origin_choice": 2, "cell": {"a": 3.937, "c": 8.819}, "sites": [["Pb", "2c", 0.25, 0.25, 0.3232], ["Cu", "2a", 0.75, 0.25, 0], ["S", "2c", 0.25, 0.25, 0.8431], ["F", "2b", 0.75, 0.25, 0.5]], "relaxed_in": "r²SCAN", "starting_structure": "a calculated one, made by putting other elements into a structure from the Materials Project or the Crystallography Open Database and relaxing it with the learned potential PET-OMat"}, "values": {"electron_mass_mₑ": 0.63, "electron_masses_by_direction_mₑ": {"in the ab plane": 0.47, "along c": 1.8}, "electron_density_of_states_mass_mₑ": 0.96, "effective_density_of_conduction_states_at_300_K_per_cm3": 2.4e+19, "conduction_bottom_at": "Z", "distance_to_the_next_conduction_band_eV": 0.83, "hole_mass_mₑ": 1.3, "hole_masses_by_direction_mₑ": {"in the ab plane": 0.88, "along c": 46}, "hole_density_of_states_mass_mₑ": 6.4, "effective_density_of_valence_states_at_300_K_per_cm3": 4e+20, "valence_top_at": "near k = (0.13, 0.13, 0.46)", "distance_to_the_next_valence_band_eV": 0.19}, "ground_state": {"method": "r²SCAN", "program": "dft", "energy_above_hull_meV_per_atom": 13, "magnetic_order": "none"}, "run_times": {"this_property": ["r²SCAN single point with band energies, 3 runs (8 atoms, 64 k-points): from 6 s (bands at 2 k-points) to 19 s (bands at 194 k-points) on 4 vCPUs (Intel Xeon), summing to 36 s.", "r²SCAN single point with band energies, 4 runs (8 atoms, 64 k-points): from 7 s (bands at 320 k-points) to 16 s (bands at 249 k-points) on 16 vCPUs (Intel Xeon), summing to 47 s.", "BoltzTraP2, band interpolation and Boltzmann transport (8 atoms, 5 bands, 707 irreducible k-points): 23 s on 4 vCPUs (AMD EPYC).", "Together these used 16 vCPU-minutes."]}}